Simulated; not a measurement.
{"material": "P4₂/mnm RuO₂(110) on Pm-3m HoTl(110)", "family": "joints between two conductors", "design": {"substrate": "HoTl", "film": "RuO2", "fit": 1}, "method": "One abrupt interface between two stoichiometric slabs in vacuum, at 0 K, with the film strained to the substrate. Each crystal was relaxed beforehand in r²SCAN+rVV10 in VASP. The learned potential PET-MAD ranked its faces and endings, and with D3 chose the arrangement, and but for a ferromagnet set the film's thinning and inner displacements and each slab's far face, which DFT holds as they are. r²SCAN+rVV10 in our DFT code (PAW, 480 eV, dipole correction) relaxed up to 6 Å on each side of the interface, and the same atoms of each slab alone, for up to three pairs of endings. The values are those of the pair with the highest work of separation less what its two cuts cost in the potential.", "check_against_measurements": {"summary": "The works were compared with published values for 30 pairs. The 6 pairs of solid elements, whose values rest on estimated surface energies, were 0.27 J/m² off (root mean square), but the 24 of a metal on a carbide, nitride or boride, mostly measured as liquid drops and then raised by 28% (the median by which the solid metals' calculated surface energies exceed their liquids' measured surface tensions), were 1.3 J/m² too high on average, and their differences hardly beat predicting none (1.15 against 1.26 J/m²). The work functions of 41 faces, nearly all of elements, were 0.31 eV off, and 0.11 eV too low on average. Works between other compounds, and the distance, are unchecked. About a fifth of the library was added after this comparison: most of its magnets, ordered alloys and semimetals, every crystal of over 24 atoms, and those with Pr, Nd or a noble gas.", "properties": {"work of separation": {"bar": "missed, with an error in a change of 1.18 J/m², against a bar of 0.45 and 1.44 for predicting no change", "least_change_taken_as_resolved": "1.45 J/m²"}, "contact potential": {"bar": "missed, with an error in a change of 0.41 eV, against a bar of 0.30 and 0.82 for predicting no change", "least_change_taken_as_resolved": "0.45 eV"}}}, "known_limit": "Where our DFT code holds a lanthanide's 4f shell in the core, it uses pslibrary's PAW files with an added f projector. That projector was set by agreement with VASP, so a repeat in VASP isn't wholly independent.", "warnings": ["The 4f electrons of Ho are held in the core, as for a trivalent atom.", "Nothing tests whether the two crystals would react, or whether this interface could be grown. Other faces, endings or oxygen contents can give very different values."], "caution": "Some of these results are doubtful; see the notes after them.", "substrate": {"formula": "HoTl", "space_group": "Pm-3m", "lattice_lengths_A": [3.731, 3.731, 3.731], "face": "(110)", "cells_in_the_ending": 1, "outer_planes_before_relaxing": "HoTl, HoTl at 2.6 Å", "bare_work_function_eV": 3.83}, "film": {"formula": "RuO2", "space_group": "P4_2/mnm", "lattice_lengths_A": [4.469, 4.469, 3.11], "face": "(110)", "cells_in_the_ending": 1, "outer_planes_before_relaxing": "O, Ru₂O₂ at 1.2 Å, O at 2.5 Å", "bare_work_function_eV": 5.5}, "fit": "3 cells of RuO₂(110) on 3 of HoTl(110), with [1-10] along [1-11], in 59.1 Å² and 102 atoms; the film is strained by +2.3% and −2.1% in the plane and +0.5% along its normal", "values": {"work_of_separation_J_per_m2": 3.88, "shortest_distance_across_A": 2.08, "contact_potential_eV": 1.66}, "standard_errors": {}, "definitions": {"work_of_separation_J_per_m2": "The energy to part the interface into two relaxed slabs, with the film still strained.", "shortest_distance_across_A": "The shortest distance between an atom of the substrate and one of the film.", "contact_potential_eV": "The film's work function less the substrate's, on the bare faces that join."}, "search": ["the learned potential PET-MAD, with D3's dispersion, relaxed 32 placings, and has a work of separation of 3.71 J/m² for this one", "HoTl ends, before relaxing and in one cell of its face, in HoTl, HoTl at 2.6 Å", "RuO₂ ends, before relaxing and in one cell of its face, in O, Ru₂O₂ at 1.2 Å, O at 2.5 Å", "the potential has no spin, and was given Y in place of Ho"], "other_endings": [], "bonding": "shortest distance across 2.08 Å (O–Ho, the film's atom first); contacts within 1.17 times their covalent radii and 0.7 Å of both atoms' shortest: O–Ho 13.5 per nm² at 2.08–2.22 Å, Ru–Ho 3.4 per nm² at 2.75–2.78 Å, Ru–Tl 5.1 per nm² at 3.12–3.38 Å", "structure": {"cell_A": [[3.731, 5.276, 0.0], [-7.462, 5.276, 0.0], [0.0, 0.0, 38.4]], "symbols": "Ho Tl Ho Tl Ho Tl Ho Tl Ho Tl Ho Tl Ho Tl Ho Tl Ho Tl Ho Tl Ho Tl Ho Tl Ho Tl Ho Tl Ho Tl O Ru Ru O O O O Ru Ru O O O O Ru Ru O O O O Ru Ru O O O O Ru Ru O O O O Ru Ru O O O O Ru Ru O O O O Ru Ru O O O O Ru Ru O O O O Ru Ru O O O O Ru Ru O O O O Ru Ru O O O", "substrate_atoms": 30, "positions_from_the_learned_potential_A": [[-3.74, 5.28, 7.02], [-1.87, 7.92, 6.91], [-3.73, 7.92, 9.71], [-1.87, 5.28, 9.71], [-3.73, 5.28, 12.38], [-1.87, 7.91, 12.38], [-3.86, 8.04, 15.08], [-1.87, 5.52, 15.04], [-3.63, 5.2, 18.45], [-1.9, 7.69, 17.49], [-0.01, 0.01, 7.02], [1.86, 2.64, 6.91], [-0.0, 2.64, 9.71], [-5.6, 5.28, 9.71], [0.0, 0.0, 12.38], [1.87, 2.64, 12.38], [-0.04, 2.7, 15.01], [-5.57, 5.35, 15.06], [-7.07, 5.65, 17.87], [2.08, 3.19, 17.83], [-0.01, 5.28, 7.02], [-1.87, 2.64, 6.91], [-3.73, 2.64, 9.71], [1.86, 5.28, 9.71], [0.0, 5.28, 12.38], [-1.87, 2.64, 12.38], [-3.66, 2.83, 15.09], [1.73, 5.44, 15.38], [0.88, 6.57, 18.55], [-0.84, 4.1, 17.67], [-3.78, 7.63, 31.49], [-5.64, 4.99, 30.19], [-5.02, 8.51, 30.38], [-3.87, 10.13, 30.35], [-6.16, 6.88, 30.35], [-3.77, 7.63, 29.07], [-5.64, 4.99, 28.33], [-3.77, 7.62, 27.13], [-6.88, 5.87, 27.09], [-5.74, 7.47, 27.11], [-4.29, 9.53, 27.11], [-5.64, 4.99, 25.86], [-3.77, 7.62, 25.17], [-5.64, 4.99, 23.94], [-5.02, 8.51, 23.93], [-3.88, 10.11, 23.94], [-6.15, 6.9, 23.94], [-3.79, 7.6, 22.69], [-5.66, 4.99, 22.01], [-3.81, 7.68, 20.77], [-6.88, 5.87, 20.79], [-5.77, 7.42, 20.74], [-4.24, 9.58, 20.75], [-5.64, 4.98, 19.27], [1.2, 4.11, 31.49], [-0.66, 1.47, 30.19], [-0.04, 4.99, 30.38], [1.11, 6.61, 30.35], [-1.19, 3.36, 30.35], [1.2, 4.11, 29.07], [-0.66, 1.47, 28.33], [1.2, 4.11, 27.13], [-1.91, 2.35, 27.09], [-0.77, 3.95, 27.11], [0.69, 6.02, 27.11], [-0.67, 1.47, 25.86], [1.2, 4.11, 25.17], [-0.66, 1.47, 23.95], [-0.04, 5.0, 23.9], [1.09, 6.6, 23.92], [-1.18, 3.38, 23.92], [1.21, 4.13, 22.68], [-0.64, 1.48, 22.02], [1.26, 4.06, 20.72], [-1.84, 2.42, 20.83], [-0.71, 3.96, 20.72], [0.73, 6.02, 20.68], [-0.74, 1.45, 19.29], [-1.29, 5.87, 31.49], [-3.15, 3.23, 30.19], [-2.53, 6.75, 30.38], [-1.38, 8.37, 30.35], [-3.68, 5.12, 30.35], [-1.28, 5.87, 29.07], [-3.15, 3.23, 28.33], [-1.29, 5.87, 27.13], [-4.4, 4.11, 27.09], [-3.26, 5.71, 27.11], [-1.8, 7.77, 27.11], [-3.15, 3.23, 25.86], [-1.29, 5.87, 25.17], [-3.15, 3.23, 23.94], [-2.52, 6.74, 23.9], [-1.4, 8.35, 23.91], [-3.67, 5.14, 23.93], [-1.29, 5.86, 22.62], [-3.15, 3.25, 22.0], [-1.3, 5.85, 20.65], [-4.47, 4.05, 20.81], [-3.33, 5.72, 20.59], [-1.85, 7.76, 20.73], [-3.1, 3.29, 19.4]], "relaxed_positions_A": [[-3.74, 5.28, 7.02], [-1.87, 7.92, 6.91], [-3.73, 7.92, 9.71], [-1.87, 5.28, 9.71], [-3.73, 5.28, 12.38], [-1.87, 7.91, 12.38], [-3.89, 7.89, 15.04], [-1.89, 5.42, 15.03], [-3.62, 5.12, 18.35], [-1.91, 7.67, 17.44], [-0.01, 0.01, 7.02], [1.86, 2.64, 6.91], [-0.0, 2.64, 9.71], [-5.6, 5.28, 9.71], [0.0, 0.0, 12.38], [1.87, 2.64, 12.38], [-0.04, 2.71, 15.03], [-5.66, 5.22, 14.99], [-7.07, 5.56, 17.89], [2.11, 3.12, 17.74], [-0.01, 5.28, 7.02], [-1.87, 2.64, 6.91], [-3.73, 2.64, 9.71], [1.86, 5.28, 9.71], [0.0, 5.28, 12.38], [-1.87, 2.64, 12.38], [-3.7, 2.75, 15.08], [1.81, 5.43, 15.35], [0.93, 6.64, 18.47], [-0.74, 4.12, 17.8], [-3.74, 7.63, 31.42], [-5.6, 4.99, 30.12], [-4.98, 8.51, 30.31], [-3.83, 10.13, 30.28], [-6.12, 6.89, 30.28], [-3.73, 7.63, 29.0], [-5.6, 4.99, 28.26], [-3.73, 7.63, 27.06], [-6.84, 5.87, 27.02], [-5.7, 7.48, 27.04], [-4.25, 9.54, 27.04], [-5.6, 4.99, 25.79], [-3.73, 7.63, 25.1], [-5.6, 4.99, 23.88], [-4.98, 8.51, 23.84], [-3.85, 10.1, 23.87], [-6.11, 6.91, 23.87], [-3.74, 7.61, 22.6], [-5.62, 4.97, 21.96], [-3.8, 7.69, 20.66], [-6.84, 5.89, 20.75], [-5.75, 7.42, 20.69], [-4.19, 9.61, 20.66], [-5.59, 5.0, 19.24], [1.24, 4.12, 31.42], [-0.62, 1.47, 30.12], [-0.0, 4.99, 30.31], [1.15, 6.62, 30.28], [-1.15, 3.37, 30.28], [1.24, 4.11, 29.0], [-0.62, 1.47, 28.26], [1.24, 4.11, 27.06], [-1.87, 2.35, 27.02], [-0.73, 3.96, 27.04], [0.73, 6.02, 27.04], [-0.63, 1.47, 25.79], [1.24, 4.11, 25.1], [-0.62, 1.47, 23.89], [-0.0, 5.0, 23.81], [1.13, 6.59, 23.86], [-1.13, 3.4, 23.85], [1.25, 4.12, 22.59], [-0.6, 1.49, 21.98], [1.32, 4.06, 20.61], [-1.8, 2.43, 20.81], [-0.67, 3.97, 20.61], [0.78, 6.04, 20.56], [-0.72, 1.44, 19.23], [-1.25, 5.88, 31.42], [-3.11, 3.23, 30.12], [-2.49, 6.75, 30.31], [-1.34, 8.38, 30.28], [-3.64, 5.13, 30.28], [-1.24, 5.87, 29.0], [-3.11, 3.23, 28.26], [-1.25, 5.87, 27.06], [-4.36, 4.11, 27.02], [-3.22, 5.72, 27.04], [-1.76, 7.78, 27.04], [-3.11, 3.23, 25.79], [-1.25, 5.87, 25.1], [-3.11, 3.23, 23.89], [-2.48, 6.74, 23.82], [-1.36, 8.34, 23.85], [-3.62, 5.15, 23.86], [-1.24, 5.87, 22.55], [-3.11, 3.25, 21.97], [-1.26, 5.86, 20.52], [-4.43, 4.04, 20.78], [-3.3, 5.71, 20.45], [-1.81, 7.75, 20.6], [-3.06, 3.28, 19.36]], "largest_force_eV_per_A": 0.051}, "notes_on_the_results": {"warnings": ["The interface has rearranged, moving an atom of Tl in HoTl by 1.9 Å. The work includes that, and another search could end elsewhere."]}, "run_times": ["structure search with the learned potential PET-MAD and D3 (102 atoms): 249 s on 16 vCPUs (AMD EPYC).", "r²SCAN+rVV10 relaxation of a slab in our DFT code, 3 runs (30 to 102 atoms): 52 to 384 s each on 16 vCPUs (AMD EPYC, Intel Xeon).", "r²SCAN+rVV10 single point of a slab in our DFT code, 3 runs (30 to 102 atoms): 48 to 293 s each on 16 vCPUs (AMD EPYC, Intel Xeon)."]}